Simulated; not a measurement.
{"formula": "BaCu2GeS4", "space_group": "P3_121", "property": "the gap and the moments in a hybrid functional", "method": {"name": "a hybrid functional, starting from the crystal as relaxed in r²SCAN", "program": "dft", "settings": {"hybrid": "B3LYP"}, "run_in": "B3LYP", "as_run": ["The DFT code calculated the crystal as relaxed in r²SCAN, with no atom moved, in B3LYP, which has 20% exact exchange at every range, with parameters fitted to molecules."], "in_general": "Bands and any moments are made self-consistent in the hybrid from the ground state's magnetic order, with atoms held and without spin–orbit coupling. The less a crystal screens, the more exact exchange it needs. In our tests against 125 nonmagnetic solids' measured gaps, HSE06 was mostly nearer where PBE0 gave under 5 eV, which averaged 0.5 too wide. PBE0 was nearer above. Beyond 6.5 eV both fell short. The DFT code gives the levels and the moments, and our own scripts find the band edges among them."}, "notes": ["The DFT code calculated the crystal as relaxed in r²SCAN, with no atom moved, in B3LYP, which has 20% exact exchange at every range, with parameters fitted to molecules."], "values": {"band_gap_by_B3LYP_in_eV": 2.64}, "structure": {"cell": {"a": 6.229, "c": 15.446}, "sites": [["Ba", "3a", 0.4318, 0, "1/3"], ["Cu", "6c", 0.0684, 0.4218, 0.4221], ["Ge", "3b", 0.2886, 0, "5/6"], ["S", "6c", 0.0461, 0.5306, 0.0528], ["S", "6c", 0.0944, 0.7632, 0.498]], "relaxed_in": "r²SCAN", "starting_structure": "a measured one from the Crystallography Open Database"}, "notes_on_the_results": {"notes": ["Band gap (B3LYP): 2.64 eV, indirect, from a point near k = (0, 0, 0.19) to Γ. At their nearest, the two edges' k-points lie 0.08 Å⁻¹ apart. The least direct gap is 2.65 eV, at Γ. r²SCAN's own gap is 1.46 eV, and direct. Here k is in the reciprocal axes of the conventional cell."], "on_the_method": {"caveats": ["It was published in P3₁, but has P3₁21 within 0.1 Å."]}}, "run_times": {"this_calculation": ["B3LYP single point with band energies (24 atoms, 36 k-points, bands at 4 k-points): 2.5 min on 16 vCPUs (AMD EPYC)."]}}